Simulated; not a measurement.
{"formula": "Ba4Al3TiO4(PO4)4F4", "space_group": "P-1", "property": "plasma frequency and Fermi velocity", "method": {"name": "r²SCAN", "program": "The DFT code and BoltzTraP2 26.3.1", "known_error": "In our tests on 28 metals, its plasma frequencies missed the measured ones by 13% in the median and were mostly too high, most of all in the magnets Fe and FeSn, at 1.7 and 2.6 times the measured."}, "notes": ["BoltzTraP2 interpolated the bands from 661 irreducible k-points. The sums over the Fermi surface are at 300 K, without spin–orbit coupling. The plasma frequency is Drude's, unscreened. All electrons are taken to have one mean free path λ, which isn't calculated. Correlations that make electrons heavier are left out.", "These are the figures of the magnetic order that is given, and can change much with that order.", "The remaining notes are on the crystal's structure and ground state.", "r²SCAN can give a metal moments that are too large, or that the real one lacks, and can choose the wrong order."], "caution": "Some of these results are doubtful; see the notes after them.", "structure": {"cell": {"a": 5.192, "b": 6.997, "c": 12.705, "alpha": 90.15, "beta": 90.3, "gamma": 101.94}, "sites": [["Ba", "2i", 0.0442, 0.1902, 0.3007], ["Ba", "2i", 0.4549, 0.3104, 0.8026], ["Al", "1a", 0, 0, 0], ["Al", "1c", 0, 0.5, 0], ["Al", "1f", 0.5, 0, 0.5], ["Ti", "1h", 0.5, 0.5, 0.5], ["P", "2i", 0.0705, 0.701, 0.3853], ["P", "2i", 0.4315, 0.8033, 0.891], ["O", "2i", 0.0658, 0.7981, 0.2789], ["O", "2i", 0.0809, 0.2611, 0.9563], ["O", "2i", 0.1478, 0.8513, 0.4742], ["O", "2i", 0.1967, 0.4382, 0.5953], ["O", "2i", 0.2313, 0.9415, 0.8879], ["O", "2i", 0.2725, 0.563, 0.3821], ["O", "2i", 0.2911, 0.0699, 0.0883], ["O", "2i", 0.3502, 0.6512, 0.9793], ["O", "2i", 0.423, 0.2369, 0.4552], ["O", "2i", 0.4337, 0.7037, 0.7846], ["F", "2i", 0.0953, 0.4604, 0.133], ["F", "2i", 0.398, 0.0446, 0.6328]], "relaxed_in": "r²SCAN", "starting_structure": "a calculated one from the Materials Project"}, "values": {"plasma_frequency_eV": 0.21, "rms_fermi_velocity_1e5_m_per_s": 0.63, "resistivity_times_mean_free_path_1e-16_ohm_m2": 751, "lowest_plasma_frequency_eV": 0.01, "highest_plasma_frequency_eV": 0.3, "resistivity_times_mean_free_path_along_best_axis_1e-16_ohm_m2": 368, "resistivity_times_mean_free_path_along_worst_axis_1e-16_ohm_m2": null, "spin_polarisation_of_current_percent": -100}, "ground_state": {"method": "r²SCAN", "program": "dft", "energy_above_hull_meV_per_atom": 78, "magnetic_order": "ferrimagnetic", "kind_of_order_is_decided_in_this_method": false}, "notes_on_the_results": {"notes": ["The plasma frequency is 0.30 eV at 6° from b, 0.20 at 6° from the normal to the bc plane and 0.01 along c, with a root mean square of 0.21.", "The resistivity times λ is 368 × 10⁻¹⁶ Ω m² at 6° from b, 784 at 6° from the normal to the bc plane and over 100000 along c, with a harmonic mean of 751. A product of over 999 isn't given as a value, since it is only rough, and the k-mesh's noise can make it far too low.", "The mean plasma frequency is 0.00 eV for the majority spin and 0.21 eV for the minority spin, which add in squares. In these sums the two spins have 0.00 and 0.05 states per eV and atom. With one relaxation time, the current's spin polarisation is 100%, in favour of the minority spin.", "A plasma frequency under 0.2 eV may be mostly the k-mesh's noise.", "The remaining notes are on the crystal's structure and ground state.", "The magnetic order is undecided, since the lowest states are too close to rank with confidence.", "The ground state's Fermi level lies about 0.2 eV below a gap of about 0.6 eV, with 1 hole between them for every 36 atoms. The crystal's carriers and moments are those of holes in its anions' p bands. A functional without exact exchange spreads such holes too far, and so can a hybrid on the same symmetric structure. A real crystal would probably trap them, on single anions or in bonds between two, and not be a magnetic metal."]}, "run_times": {"this_property": ["r²SCAN single point with band energies, 6 runs (36 atoms, 192 k-points, spin-polarised): from 3.5 min (bands at 91 k-points) to 6.5 min (bands at 320 k-points) on 16 vCPUs (AMD EPYC), summing to 31 min.", "BoltzTraP2, band interpolation and Boltzmann transport, 3 runs (36 atoms, 5 bands): from 2 s (91 irreducible k-points) to 3 s (661 irreducible k-points) on 4 vCPUs (AMD EPYC), summing to 7 s.", "Together these used 8.4 vCPU-hours."]}}